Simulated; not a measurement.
{"film": "amorphous HfAl₂O₅", "guest": "Li", "charge": "+1", "method": "Plane-wave PAW DFT in our DFT code, at Γ, in fixed periodic cells with one added atom of the guest. Many starts were proposed by a learned potential, and r²SCAN found every structure here, with a cutoff of 330 eV, coarse grids and a held total spin. Energies are single points at those structures, with a free spin and the program's search for lower electronic states, in r²SCAN, r²SCAN+rVV10 and PBEsol at 570 eV, and in HSE06 and DD-PBE0 at 510 eV. (The cutoffs are smooth, and the program's warnings quote their upper ends, 10% higher.) Another method may prefer another site, spin or path than r²SCAN's. DD-PBE0 is PBE0 with 1/ε∞ of exact exchange, here 0.3. A full shell with a wide gap was tested for a magnetic state only in r²SCAN. There is no spin–orbit coupling, and no thermal or zero-point term. A cell's highest filled and lowest empty Kohn–Sham levels are given where they lie at the guest, shifted for its images, which can put them outside the gap.", "cells": "The film is modelled by 6 periodic cells, with no surface, which were chosen from 8 for a low energy and a wide gap. First the learned potential PET-MAD-S 1.6 quenched them from the melt at a median rate of about 70 K/ps, with springs to keep hot anions from pairing. r²SCAN, in an earlier build of our DFT code, then aged each by keeping whichever of over 100 local disturbances lowered it, and r²SCAN+rVV10 relaxed it to zero stress. This record uses 2 of them.", "check_against_measurements": "This film and charge haven't been checked. In the method's main check, which it missed, singly charged ions' barriers in SiO₂ and As₂Se₃ were about a quarter too low. Six looser comparisons were from 56% too low to 31% too high, and four disputed or doubtful measurements were missed by factors of 2 to 9.", "known_errors": "Cells' barriers scatter by a median 21% of their mean. A missed chain leaves a barrier too high, and a missed site too low. Searched twice as hard from another seed, 11 barriers under 2.8 eV moved by a mean of 7% (37% at worst). Higher ones are usually too high: 11 moved by a mean of 12% (39% at worst), mostly downwards. The RPA, at r²SCAN's structures, differed from 113 full shells' barriers by a mean of 4%, and VASP's r²SCAN from 14 barriers by 1%. In cells four times as large, 9 barriers at charge +1 moved by a mean of 1.4%, and 3 other saddles weren't found again. Real films have rarer and deeper traps, and other defects, than a few small cells do.", "film_alone": {"atoms_in_a_cell": {"Al": 28, "Hf": 14, "O": 70}, "density_g_per_cm3": 5.83, "r²SCAN_permittivity_at_Γ_as_a_median_of_three_cells": {"static": 13.56, "optical": 3.38}, "gap_at_Γ_eV": {"r²SCAN": 4.77, "r²SCAN+rVV10": 4.72, "PBEsol": 4.12, "HSE06": 5.89, "DD-PBE0": 7.15}}, "definitions": "A cell's barrier is the highest top on the lowest chain of hops found that takes the guest from its lowest site to a site at least 10 Å away, and counts from the lowest site. The search, in r²SCAN, pulled the guest from the low sites in many directions, ran elastic bands between some of them, converged the saddles that mattered, and relaxed to both sides of each. The other methods were run only at the first site and r²SCAN's one or two highest tops, so they can miss their own highest. It's that atom's own barrier, with no field and no other defect. The charge is the whole cell's, and the barrier has no correction for its images. The film's strain energy is that of its atoms as they stand, with the guest taken away, over the untouched film. Its lasting change compares the last site with the first, each emptied and relaxed. Two of the film's atoms count as bonded up to 0.33 Å over their covalent radii's sum, unless both are Si, Ge, B or P and they share two or more N, O or C neighbours. A bond is listed as broken or made only if their distance also changes by over 0.5 Å, and a metal's contacts with metals, Si or Ge aren't listed.", "this_charge's_mean_energy_over_the_stablest_at_mid-gap_eV": {"r²SCAN": 0.0, "HSE06": 0.0}, "mean_barrier_eV": {"r²SCAN": 1.85, "r²SCAN+rVV10": 1.85, "PBEsol": 1.84, "HSE06": 1.87, "DD-PBE0": 1.91}, "methods_spread_percent_of_r²SCAN's": 4, "methods_agree_on_the_cells'_order": true, "rates": {"about": "log₁₀ of the rate a second of such a move, from each method's mean barrier, with an assumed prefactor of 10¹³ a second, no field, and the film and the charge unchanged. An error of 0.2 eV is 1.5 powers of ten at 400 °C.", "100 °C": {"r²SCAN": -12.0, "r²SCAN+rVV10": -12.0, "PBEsol": -11.9, "HSE06": -12.3, "DD-PBE0": -12.8, "r²SCAN's_slowest_and_fastest_cells": [-14.2, -9.7]}, "400 °C": {"r²SCAN": -0.9, "r²SCAN+rVV10": -0.9, "PBEsol": -0.8, "HSE06": -1.0, "DD-PBE0": -1.3, "r²SCAN's_slowest_and_fastest_cells": [-2.1, 0.4]}}, "by_cell": {"cell 1": {"search": "261 pulls and 39 bands met 72 sites and 22 converged saddles, in 9,345 force calls, of which the last 3,988 gained little or nothing.", "barrier_eV": {"r²SCAN": 2.01, "r²SCAN+rVV10": 1.99, "PBEsol": 1.97, "HSE06": 2.06, "DD-PBE0": 2.13, "RPA on r²SCAN's orbitals, at Γ only, with a screening cutoff of 400 eV": 2.13}, "r²SCAN": {"lowest_site": {"film's_bonds_changed": {"broken": {"Al–O": 7, "Hf–O": 1}, "made": {"Al–O": 1, "Hf–O": 3}}, "neighbours_Å": "O 1.85, O 1.86, O 1.91, O 2.05", "guest's_Bader_charge_e": 0.89, "cell's_moment_μB": 0, "film's_strain_energy_eV": 0.11, "atoms_within_3.6_Å_of_the_guest_xyz": "O 0.99 -1.27 -0.91; O -0.17 1.68 0.77; O -1.37 0.38 -1.28; O -1.29 -1.39 0.77; O 1.93 -1.06 1.66; Al 2.34 -1.78 0.11; Hf -0.39 -2.85 -0.63; Al -0.69 1.56 2.42; Hf -1.63 2.39 -0.77; Hf -2.97 -0.42 -0.19; Al 1.11 -0.84 -2.67; O 1.86 0.91 -2.31; O -2.77 1.34 0.83; O 0.28 2.95 -1.29; Al 1.12 3.02 0.32; O 3.23 0.28 -0.15; Al -1.15 -1.70 2.52; Al 2.69 0.59 1.83; O -0.95 -0.03 3.26; O -0.47 -2.07 -2.75; O 2.28 2.25 1.48"}, "highest_top": {"distance_from_the_lowest_site_Å": 4.3, "film's_bonds_changed_since_then": {"broken": {"Al–O": 1}, "made": {"Al–O": 6, "Hf–O": 1}}, "neighbours_Å": "O 1.85, O 1.97, O 2.04, O 2.10, O 2.18", "guest's_Bader_charge_e": 0.89, "cell's_moment_μB": 0, "film's_strain_energy_eV": 1.84, "atoms_within_3.6_Å_of_the_guest_xyz": "O -0.28 1.27 1.32; O 1.91 0.00 0.49; O 0.21 -2.02 0.10; O -2.09 -0.10 -0.19; O -0.59 1.57 -1.38; Al -1.60 -1.96 -0.05; Al 1.30 0.92 1.97; Al 2.07 -1.79 -0.03; Hf -1.70 2.20 0.45; O -1.29 -1.60 -2.10; Al 0.97 1.84 -2.19; Hf -1.83 0.33 -2.41; O 2.05 0.45 -2.38; Al 3.03 0.63 -0.82; O -1.43 -1.79 2.23; O 2.05 2.32 -0.86; O 0.64 0.03 3.42"}, "hops": [{"top_eV": 2.01, "neighbours_at_the_top_Å": "O 1.85, O 1.97, O 2.04, O 2.10, O 2.18", "next_site_eV": 1.19, "neighbours_there_Å": "O 2.04, O 2.08, O 2.09, O 2.19, O 2.31, O 2.47", "guest_moves_Å": 5.1, "film's_largest_move_Å": 0.3, "lesser_sites_passed": 1}, {"top_eV": 1.96, "neighbours_at_the_top_Å": "O 1.69, O 1.82, O 1.92, Al 2.27", "next_site_eV": 0.28, "neighbours_there_Å": "O 1.82, O 2.02, O 2.06, O 2.13, O 2.35, O 2.46", "guest_moves_Å": 3.4, "film's_largest_move_Å": 0.4}, {"top_eV": 1.51, "neighbours_at_the_top_Å": "O 1.76, O 1.86, O 1.91, O 2.51", "next_site_eV": 0.93, "neighbours_there_Å": "O 1.86, O 1.87, O 1.94, O 2.06", "guest_moves_Å": 4.3, "film's_largest_move_Å": 0.4, "lesser_sites_passed": 2}, {"top_eV": 1.22, "neighbours_at_the_top_Å": "O 1.91, O 1.91, O 2.14, O 2.16, O 2.19, Al 2.35", "next_site_eV": 0.74, "neighbours_there_Å": "O 1.87, O 1.88, O 1.93, O 2.09, Al 2.32, O 2.37", "guest_moves_Å": 1.1, "film's_largest_move_Å": 1.2}], "film's_bonds_changed_at_the_end": {"broken": {"Al–O": 3}, "made": {"Al–O": 3, "Hf–O": 1}}, "lasting_change_in_the_film_eV": 0.04}}, "cell 2": {"search": "425 pulls and 25 bands met 57 sites and 23 converged saddles, in 9,512 force calls, of which the last 3,802 gained little or nothing.", "barrier_eV": {"r²SCAN": 1.68, "r²SCAN+rVV10": 1.7, "PBEsol": 1.71, "HSE06": 1.68, "DD-PBE0": 1.68}, "r²SCAN": {"lowest_site": {"film's_bonds_changed": "none", "neighbours_Å": "O 1.88, O 1.97, O 1.99, O 2.33", "guest's_Bader_charge_e": 0.9, "cell's_moment_μB": 0, "film's_strain_energy_eV": 0.66, "atoms_within_3.6_Å_of_the_guest_xyz": "O 0.50 0.93 1.55; O 1.10 -1.08 -1.23; O -0.95 1.12 -1.34; O -1.90 -1.30 -0.40; Hf -0.37 -2.43 -1.36; Al -2.42 -0.10 -1.77; O 0.33 -2.93 0.58; O 0.28 -1.04 2.85; O -2.37 1.33 1.59; Hf -2.08 2.44 -0.10; Hf 1.56 2.58 1.15; O -0.30 3.24 0.32; O 2.67 -1.09 1.55; O 2.02 2.48 -0.80; Al 1.80 -0.01 2.77; Hf 0.70 1.97 -2.56; Hf -1.07 0.63 3.08; O -1.32 -1.20 -2.91"}, "highest_top": {"distance_from_the_lowest_site_Å": 7.3, "film's_bonds_changed_since_then": {"made": {"Al–O": 1}}, "neighbours_Å": "O 1.75, O 1.80, O 2.25, Al 2.36, O 2.47", "guest's_Bader_charge_e": 0.88, "cell's_moment_μB": 0, "film's_strain_energy_eV": 1.12, "atoms_within_3.6_Å_of_the_guest_xyz": "O -0.05 -0.26 -1.73; O -0.49 -0.97 1.43; O 0.38 2.18 -0.42; Al 0.78 1.75 1.37; O -1.04 1.52 1.65; Al 0.97 -1.68 -1.68; O 2.40 0.94 0.55; Hf -0.79 1.59 -2.07; Al -2.11 0.09 1.75; O 0.14 -2.93 -0.72; Al 0.83 -0.96 2.81; Al -0.12 -2.86 1.20; O -2.55 1.43 -1.26; O 2.57 -1.64 -0.90; O 1.18 0.85 2.93; O 1.69 -2.38 1.66; Al 3.48 -0.09 -0.53"}, "hops": [{"top_eV": 1.54, "neighbours_at_the_top_Å": "O 1.85, O 1.88, O 2.02, Al 2.35, O 2.51", "next_site_eV": 1.15, "neighbours_there_Å": "O 1.82, O 1.97, O 2.04, O 2.19, O 2.32, Hf 2.62, Al 2.63", "guest_moves_Å": 5.0, "film's_largest_move_Å": 0.3, "lesser_sites_passed": 1}, {"top_eV": 1.68, "neighbours_at_the_top_Å": "O 1.75, O 1.80, O 2.25, Al 2.36, O 2.47", "next_site_eV": 0.84, "neighbours_there_Å": "O 1.97, O 1.99, O 2.05, O 2.08", "guest_moves_Å": 5.7, "film's_largest_move_Å": 1.4, "lesser_sites_passed": 5}, {"top_eV": 1.67, "neighbours_at_the_top_Å": "O 1.91, O 1.92, O 2.02, O 2.29", "next_site_eV": 0.84, "neighbours_there_Å": "O 1.77, O 1.84, O 1.91, O 1.94", "guest_moves_Å": 4.0, "film's_largest_move_Å": 0.7}], "film's_bonds_changed_at_the_end": {"broken": {"Al–O": 2, "Hf–O": 6}, "made": {"Al–O": 2, "Hf–O": 4}}, "lasting_change_in_the_film_eV": 0.49}}}, "run_times": ["further relaxations at one charge, in r²SCAN at the searches' cutoff, in our DFT code, 2 runs (113 atoms): 62 to 71 s each on one H100.", "a stretch of the search for hops, in r²SCAN at the searches' cutoff, in our DFT code, 2 runs (113 atoms): 1,090 to 1,108 s each on one H100.", "bands that could complete a lower chain, in r²SCAN at the searches' cutoff, in our DFT code, 2 runs (113 atoms): 32 to 39 s each on one H100.", "single points in r²SCAN, with the search for lower states, in our DFT code, 7 runs (112 to 113 atoms): 73 to 732 s each on 8 vCPUs (AMD EPYC 9755).", "single points in r²SCAN, then r²SCAN+rVV10, then PBEsol, with the search for lower states, in our DFT code, 6 runs (113 atoms): 122 to 188 s each on 8 vCPUs (AMD EPYC 9755).", "single points in HSE06, then DD-PBE0, with the search for lower states, in our DFT code, 6 runs (113 atoms): 16 to 30 s each on one H100.", "relaxations of the film with the guest taken out, in r²SCAN at the searches' cutoff, in our DFT code, 2 runs (112 atoms): 206 to 243 s each on 4 vCPUs (AMD EPYC 9755).", "single point with r²SCAN, then the RPA, in our DFT code, 3 runs (113 atoms): 34 to 51 s each on one H100."]}